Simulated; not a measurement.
{"formula": "PtSnS", "space_group": "Pca2_1", "property": "piezoelectric response", "method": {"name": "r²SCAN, from the Berry phases and stresses of strained cells, the Born charges and the vibrations at Γ, at 0 K", "program": "dft", "known_error": "In our tests of r²SCAN on three crystals like wurtzite, d₃₃ was 2 to 20% from the measured one, and a soft crystal's coefficients, or those whose electrons' and atoms' parts largely cancel, can be much further off."}, "notes": ["The coefficients are the independent ones of one domain, in Voigt's notation, with x along a and y in the plane of a and b. e is for a held strain, and d for a free crystal.", "The values leave out spin–orbit coupling."], "values": {"largest_longitudinal_e_C_per_m2": 0.23, "largest_longitudinal_d_pC_per_N": 1.6, "largest_shear_d_pC_per_N": 2.9, "size_of_hydrostatic_d_pC_per_N": 0.6, "largest_longitudinal_g_mV_m_per_N": 7.6, "largest_thickness_coupling_k2_percent": 0.1, "largest_shear_thickness_coupling_k2_percent": 0.2, "largest_clamped_film_e31f_C_per_m2": 0.33, "largest_harvesting_figure_GPa": 0.5, "e_C_per_m2": {"e15": -0.16, "e24": -0.07, "e31": -0.31, "e32": 0.0, "e33": 0.07}, "d_pC_per_N": {"d15": -2.9, "d24": -1.1, "d31": -1.6, "d32": 0.3, "d33": 0.7}, "elastic_constants_GPa": {"C11": 238, "C12": 71.1, "C13": 68.3, "C22": 249, "C23": 67.2, "C33": 239, "C44": 57.3, "C55": 55.8, "C66": 58.4}}, "structure": {"cell": {"a": 6.165, "b": 6.174, "c": 6.144}, "sites": [["Pt", "4a", 0.0072, 0.2359, 0], ["Sn", "4a", 0.1163, 0.6334, 0.1131], ["S", "4a", 0.1196, 0.1277, 0.3787]], "relaxed_in": "r²SCAN", "starting_structure": "a calculated one from the Open Quantum Materials Database"}, "ground_state": {"method": "r²SCAN", "program": "dft", "energy_above_hull_meV_per_atom": 0, "magnetic_order": "none"}, "notes_on_the_results": {"notes": ["The longitudinal e is largest in size along (x, y, z) = (0.84, 0.00, 0.55), at −0.23 C/m². Of that, +0.31 comes from the electrons with the atoms held, and −0.54 from the atoms' shifts, to which the vibration at 175 cm⁻¹ (73% Sn and 21% Pt, by kinetic energy) gives −0.29.", "A plate's most nearly longitudinal thickness vibration has a coupling k² of up to 0.1%, with the plate's normal along (x, y, z) = (0.82, 0.00, 0.57). Along it, the static permittivity with the cell held is 24.1, and the stiffness against stretching is 213 GPa. A shear thickness vibration's k² is up to 0.2%, with the normal along a. Its motion is along (x, y, z) = (0.00, 0.00, 1.00), with an e of 0.16 C/m² in size and a stiffness at zero field of 55.8 GPa. The static permittivity along that normal is 23.5.", "In a film that its substrate holds in the plane, the transverse coefficient e₃₁,f, which is the charge on its faces for a stretch in the plane, is up to 0.33 C/m² in size, with the film's normal along c. With that normal, e₃₁,f is −0.33 C/m² for a stretch along (x, y, z) = (1.00, 0.00, 0.00), against −0.01 for one across that. Of the −0.33, +0.68 comes from the electrons with the atoms held, and −1.01 from the atoms' shifts, which follow the vibration at 173 cm⁻¹ (72% Sn and 19% Pt, by kinetic energy). The harvesting figure e₃₁,f²/ε is up to 0.5 GPa, with the normal along c, where the film's relative permittivity is 25.5.", "In size, the largest longitudinal d is 1.6 pC/N, along (x, y, z) = (0.84, 0.00, 0.54). The largest voltage coefficient g of a plate with electrodes on its faces, which is d over the free crystal's permittivity, both along its normal, is 7.6 mV m/N, along (x, y, z) = (0.85, 0.00, 0.53). The largest shear coefficient of any cut is 2.9 pC/N in size, with the field along a, and the shear in a plane that contains the field. The hydrostatic coefficient, which is the polarisation that an equal pressure on all sides gives, is 0.6 pC/N in size. For a field along the polar axis, in whichever sense gives the larger result, the least of the three principal strain coefficients is −0.7 pC/N. That is no further from zero than its error of 0.8 pC/N, so its sign isn't settled.", "The remaining notes are on the crystal's structure and ground state.", "At its size, the gap in r²SCAN is typically 20 to 40% too narrow, by our tests, and can be under half the real one."]}, "run_times": {"this_property": ["r²SCAN DFPT Γ-point phonons, permittivity and Born charges with their ground state (12 atoms, 96 k-points, 8×8×8 k-mesh for the density and further k-points of its own for the field's response): 2.3 min on 16 vCPUs (AMD EPYC).", "r²SCAN single point with Berry-phase polarisation, 7 runs (12 atoms, 8×8×8 k-mesh): 75 s to 1.7 min each on 16 vCPUs (AMD EPYC), summing to 11 min.", "Together these used 3.4 vCPU-hours."]}}